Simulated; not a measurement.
{"formula": "PrSI", "space_group": "R-3m", "property": "band gap", "method": {"name": "HSE06, without phonons or spin–orbit coupling, but for the values that name the coupling", "program": "our DFT code", "known_error": "In our tests on six semiconductors with 4f electrons in the core, HSE06's gap was narrower than the measured one, mostly an edge of absorption, by 0.35 eV on average and by up to 0.6."}, "notes": ["HSE06's band edges were sought on its k-mesh, at points where the ground state's bands lie at or near their edges, and where its own levels pointed to a narrower gap. So a place that symmetry doesn't fix is usually taken from those bands, and is only rough.", "Real 4f levels can lie within the gap, and absorb light below it.", "Coordinates of k are in the reciprocal axes of the conventional cell.", "The remaining notes are on the crystal's structure and ground state.", "Pr is calculated as trivalent, with its 4f electrons held in the core, so their moment and levels are left out. Its PAW file is pslibrary's, regenerated with an added f projector that was set by agreement with VASP.", "The ground state's values with spin–orbit coupling are our DFT code's without it, plus the changes that VASP finds in r²SCAN, since our DFT code can't add it with our PAW files that hold 4f electrons in the core."], "values": {"band_gap_eV": 3.28, "gap_type": "indirect", "valence_top_at": "Γ", "conduction_bottom_at": "near k = (0.33, 0.33, 0)", "least_direct_gap_eV": 3.6, "least_direct_gap_at": "Γ", "band_gap_with_spin_orbit_eV": 3.18, "least_direct_gap_with_spin_orbit_eV": 3.5}, "structure": {"cell": {"a": 4.667, "c": 32.851}, "sites": [["Pr", "6c", 0, 0, 0.1112], ["S", "6c", 0, 0, 0.1987], ["I", "6c", 0, 0, 0.3834]], "relaxed_in": "r²SCAN+rVV10", "starting_structure": "a guess, made by putting other elements into another crystal's structure, and relaxing or resizing it with learned potentials"}, "ground_state": {"method": "r²SCAN+rVV10", "program": "our DFT code", "energy_above_hull_meV_per_atom": 0, "band_gap_eV": 2.68, "band_gap_with_spin_orbit_eV": 2.58, "magnetic_order_without_4f_moments": "none"}, "notes_on_the_results": {"notes": ["The gap with spin–orbit coupling is HSE06's, less the 0.10 eV that the coupling takes from the gap in VASP's r²SCAN on this structure. That is only an estimate. The least direct gap with it is estimated in the same way. The coupling can't be added in our DFT code, since our PAW files with 4f electrons in the core are only scalar-relativistic."]}, "run_times": {"this_property": ["Our DFT code, HSE06 single point with band energies (6 atoms, 50 k-points, bands at 3 k-points): 85 s on 16 vCPUs (Intel Xeon)."]}}